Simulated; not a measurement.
{"formula": "Ag2AuV3S6", "space_group": "P-62m", "property": "orbital make-up of the electronic states", "method": {"name": "r²SCAN, with Löwdin's projections of the states", "program": "our DFT code", "known_error": "In our tests on 61 crystals, our DFT code and VASP agreed within 0.05 eV on a centre and 1 point on a share nine times in ten, but another choice of orbitals often changes a share by 10 to 60% of itself, and typically moves a centre by 0.1 eV, or by 0.3 for an early metal's d and 0.7 for a metal's p."}, "notes": ["Our DFT code projects the states on free atoms' orbitals, made orthogonal by Löwdin's method, and our own script averages over energy, so counts and shares are approximate.", "A shell's centre is the mean energy of the middle 80% of its filled states, over all its element's atoms, and its marks are the means around their 10% and 90% points. Its count includes its share of the bonds, so a formally empty shell has one too.", "Energies are from the Fermi level, and states are counted down to −12 eV, or −17 for V 3d and S 3p. A shell may have gaps between its marks, so its centre is a mean and needn't be a level. Weight in a distant band can pull a mark far out, and the centre too.", "Densities of states are of both spins, and are converged to about 5%, except beside narrow peaks and in dips. Those at the Fermi level are averaged over about 0.1 eV, so beside a steep edge they take in its tail.", "The rest of the states lies in shells that aren't named, such as most elements' outer s, or in no orbital, as between the atoms. Most metals' empty p shells aren't projected on, so their neighbours' counts and shares take in part of that weight.", "These states are calculated without spin–orbit coupling, which would split Au 5d."], "caution": "The crystal's structure or ground state is in some doubt; see the notes after the results.", "values": {"filled_shells": {"Ag 4d": {"electrons_per_atom": 9.8, "centre_eV": -4.67, "lower_mark_eV": -5.9, "upper_mark_eV": -3.3}, "Au 5d": {"electrons_per_atom": 9.6, "centre_eV": -4.44, "lower_mark_eV": -6.1, "upper_mark_eV": -3.0}, "V 3d": {"electrons_per_atom": 3.9, "centre_eV": -2.44, "lower_mark_eV": -6.9, "upper_mark_eV": -0.4}, "S 3p": {"electrons_per_atom": 4.6, "centre_eV": -4.32, "lower_mark_eV": -6.8, "upper_mark_eV": -2.2}}, "states_at_the_fermi_level_per_eV_per_atom": 0.063, "mean_states_per_eV_per_atom_in_ranges_from_the_fermi_level": {"−1.5 to 0 eV": 0.34, "−0.3 to 0 eV": 0.27, "0 to 0.3 eV": 0.047, "0 to 1.5 eV": 0.4}, "shares_at_the_fermi_level_percent": {"V 3d": 79, "S 3p": 12, "Au 5d": 1, "Ag 4d": 1, "the rest": 8}, "states_at_the_fermi_level_per_eV_per_atom_of_its_element": {"Ag 4d": 0.002, "Au 5d": 0.005, "V 3d": 0.2, "S 3p": 0.015}}, "structure": {"cell": {"a": 5.611, "c": 7.613}, "sites": [["Ag", "2c", "1/3", "2/3", 0], ["Au", "1a", 0, 0, 0], ["V", "3g", 0.3328, 0, 0.5], ["S", "2e", 0, 0, 0.3101], ["S", "4h", "1/3", "2/3", 0.3131]], "relaxed_in": "r²SCAN", "starting_structure": "a calculated one, made by putting other elements into a structure from the Materials Project or the Crystallography Open Database and relaxing it with the learned potential PET-OMat"}, "ground_state": {"method": "r²SCAN", "program": "our DFT code", "energy_above_hull_meV_per_atom": 1, "magnetic_order": "antiferromagnetic"}, "notes_on_the_results": {"notes": ["Within 1.5 eV of the Fermi level the density of states, per eV and atom and averaged over about 0.1 eV, is highest (0.85) at +1.20 eV. Within 1.5 eV of the Fermi level it is lowest (0.042) at +0.10 eV.", "The remaining notes are on the crystal's structure and ground state.", "DFT often gives a metal weak moments that the real one lacks, so this one's may not be real.", "In its magnetic order, a distortion strains the crystal by up to 0.4% and shifts atoms by up to 0.02 Å, which is averaged out in the structure that is given.", "The ground state's bands, in r²SCAN, touch or overlap only slightly, and that functional can close a real gap."]}, "run_times": {"this_property": ["Our DFT code, r²SCAN single point with density of states (24 atoms, 140 k-points, 756-point k-mesh for the density of states, spin-polarised): 7.6 min on 16 vCPUs (AMD EPYC)."]}}